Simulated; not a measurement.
{"series": "A molecule breaks one of a surface atom's bonds (the etchant: HF; the surface: Si₀.₅Ge₀.₅(100), with OH on each dimer's Si and H on its Ge, on alternate sides of the row; the site: 2; the bond: to OH; the atom's end groups: (OH); the atom's bonds to the solid: 3)", "what_changes": "the proton's relay", "about": "These values are gathered from the members' own records, and the series may have further members that aren't given here. A pair of members is compared in the methods that have both. The methods disagree on it if two put it in opposite orders, each by more than any stated margin, and it's otherwise too close to tell if one is within that margin. Signs are counted likewise. A percentage is null where the mean size is within the margin. Agreement between methods doesn't show that they're right.", "quantities": [{"quantity": "the largest rise on the whole way from the reactants to the products, any desorption included, in eV", "methods_and_checks": ["Plane-wave PAW DFT on slabs in VASP 6.6.1, with no zero-point terms. A learned potential proposed the structures, r²SCAN+rVV10 converged them, and any other method is a single point on those. Where 17 saddles from the same search were set against experiments, mostly for small molecules on silicon and metals, r²SCAN+rVV10's energy from the gas was off by 0.38 eV on average (70% of their mean size), and too low in 16. Against seven measured activation energies of eliminations from silanes, halodisilanes and germanes in the gas, r²SCAN+rVV10 with zero-point terms was off by 0.18 eV on average (8%), and missed our mark on the changes between like reactions (0.28 eV off, or about 100% of their mean size). On those molecules ωB97M-V (7%) and CCSD(T) (5%) met our marks. The highest step of one atom's removal didn't predict the measured activation energies of eight whole etches of Si and SiO₂, and missed our mark. Three of those, all by halogens or their atoms, had a stage for which no path to a stable product was found, and the other five were off by 0.8 eV on average (about 80%). These checks, and any counts of repeated searches, are from calculations in our DFT code, another code. The quickest 26 of 28 steps that were searched afresh in both codes had the same sort of outcome, though in one a search found only a part of the path. Their r²SCAN+rVV10 barriers and other energies differed by a mean 0.018 eV (under 2%), and by at most 0.05 eV but for two reaction energies (0.13 and 0.28 eV), whose searches probably found different products. The other 2 weren't compared. RPBE has no dispersion term, so can put a state that dispersion binds, as it does a large adsorbed molecule, far too high. The methods' agreement is therefore also counted without it. A value “on a cluster” is a hybrid's on the slab, corrected to the named method on a cluster that is cut from it, and so isn't independent of that hybrid's."], "members": [{"member": "H₂O", "note": "Its own record lists a doubt. It includes the relay's own desorption.", "r²SCAN+rVV10": 0.94, "CCSD(T) on a cluster": 0.74, "HSE06-D3(BJ)": 0.87, "rev-vdW-DF2": 0.87, "RPBE": 0.8, "ωB97M-V on a cluster": 0.79}, {"member": "none", "note": "Its own record lists a doubt.", "r²SCAN+rVV10": 1.13, "CCSD(T) on a cluster": 1.3, "HSE06-D3(BJ)": 1.2, "rev-vdW-DF2": 1.05, "RPBE": 1.18, "ωB97M-V on a cluster": 1.17}], "agreement": {"margin": 0.03, "all methods but CCSD(T) on a cluster and RPBE and ωB97M-V on a cluster": {"on_each_member's_sign": {"agree": 2, "disagree": 0}, "on_each_pair's_order": {"agree": 1, "disagree": 0}}, "all methods": {"on_each_member's_sign": {"agree": 2, "disagree": 0}, "on_each_pair's_order": {"agree": 1, "disagree": 0}}, "HSE06-D3(BJ) against r²SCAN+rVV10": {"on_each_member's_sign": {"agree": 2, "disagree": 0}, "on_each_pair's_order": {"agree": 1, "disagree": 0}, "mean_difference": 0.0, "mean_absolute_difference_as_percent_of_the_mean_size": 6.8, "mean_absolute_difference_in_changes_between_members_as_percent_of_their_mean_size": 73.7}, "rev-vdW-DF2 against r²SCAN+rVV10": {"on_each_member's_sign": {"agree": 2, "disagree": 0}, "on_each_pair's_order": {"agree": 1, "disagree": 0}, "mean_difference": -0.075, "mean_absolute_difference_as_percent_of_the_mean_size": 7.2, "mean_absolute_difference_in_changes_between_members_as_percent_of_their_mean_size": 5.3}, "CCSD(T) on a cluster against r²SCAN+rVV10": {"on_each_member's_sign": {"agree": 2, "disagree": 0}, "on_each_pair's_order": {"agree": 1, "disagree": 0}, "mean_difference": -0.015, "mean_absolute_difference_as_percent_of_the_mean_size": 17.9, "mean_absolute_difference_in_changes_between_members_as_percent_of_their_mean_size": 194.7}, "RPBE against r²SCAN+rVV10": {"on_each_member's_sign": {"agree": 2, "disagree": 0}, "on_each_pair's_order": {"agree": 1, "disagree": 0}, "mean_difference": -0.045, "mean_absolute_difference_as_percent_of_the_mean_size": 9.2, "mean_absolute_difference_in_changes_between_members_as_percent_of_their_mean_size": 100.0}, "ωB97M-V on a cluster against r²SCAN+rVV10": {"on_each_member's_sign": {"agree": 2, "disagree": 0}, "on_each_pair's_order": {"agree": 1, "disagree": 0}, "mean_difference": -0.055, "mean_absolute_difference_as_percent_of_the_mean_size": 9.2, "mean_absolute_difference_in_changes_between_members_as_percent_of_their_mean_size": 100.0}}}, {"quantity": "the adsorption energy, in eV", "methods_and_checks": ["Plane-wave PAW DFT on slabs in VASP 6.6.1, with no zero-point terms. A learned potential proposed the structures, r²SCAN+rVV10 converged them, and any other method is a single point on those. Where 17 saddles from the same search were set against experiments, mostly for small molecules on silicon and metals, r²SCAN+rVV10's energy from the gas was off by 0.38 eV on average (70% of their mean size), and too low in 16. Against seven measured activation energies of eliminations from silanes, halodisilanes and germanes in the gas, r²SCAN+rVV10 with zero-point terms was off by 0.18 eV on average (8%), and missed our mark on the changes between like reactions (0.28 eV off, or about 100% of their mean size). On those molecules ωB97M-V (7%) and CCSD(T) (5%) met our marks. The highest step of one atom's removal didn't predict the measured activation energies of eight whole etches of Si and SiO₂, and missed our mark. Three of those, all by halogens or their atoms, had a stage for which no path to a stable product was found, and the other five were off by 0.8 eV on average (about 80%). These checks, and any counts of repeated searches, are from calculations in our DFT code, another code. The quickest 26 of 28 steps that were searched afresh in both codes had the same sort of outcome, though in one a search found only a part of the path. Their r²SCAN+rVV10 barriers and other energies differed by a mean 0.018 eV (under 2%), and by at most 0.05 eV but for two reaction energies (0.13 and 0.28 eV), whose searches probably found different products. The other 2 weren't compared. RPBE has no dispersion term, so can put a state that dispersion binds, as it does a large adsorbed molecule, far too high. The methods' agreement is therefore also counted without it. A value “on a cluster” is a hybrid's on the slab, corrected to the named method on a cluster that is cut from it, and so isn't independent of that hybrid's."], "members": [{"member": "H₂O", "note": "Its own record lists a doubt.", "r²SCAN+rVV10": -1.34, "CCSD(T) on a cluster": -1.12, "HSE06-D3(BJ)": -1.22, "rev-vdW-DF2": -1.25, "RPBE": -0.62, "ωB97M-V on a cluster": -1.18}, {"member": "none", "note": "Its own record lists a doubt.", "r²SCAN+rVV10": -0.7, "CCSD(T) on a cluster": -0.59, "HSE06-D3(BJ)": -0.64, "rev-vdW-DF2": -0.67, "RPBE": -0.35, "ωB97M-V on a cluster": -0.62}], "agreement": {"margin": 0.03, "all methods but CCSD(T) on a cluster and RPBE and ωB97M-V on a cluster": {"on_each_member's_sign": {"agree": 2, "disagree": 0}, "on_each_pair's_order": {"agree": 1, "disagree": 0}}, "all methods": {"on_each_member's_sign": {"agree": 2, "disagree": 0}, "on_each_pair's_order": {"agree": 1, "disagree": 0}}, "HSE06-D3(BJ) against r²SCAN+rVV10": {"on_each_member's_sign": {"agree": 2, "disagree": 0}, "on_each_pair's_order": {"agree": 1, "disagree": 0}, "mean_difference": 0.09, "mean_absolute_difference_as_percent_of_the_mean_size": 8.8, "mean_absolute_difference_in_changes_between_members_as_percent_of_their_mean_size": 9.4}, "rev-vdW-DF2 against r²SCAN+rVV10": {"on_each_member's_sign": {"agree": 2, "disagree": 0}, "on_each_pair's_order": {"agree": 1, "disagree": 0}, "mean_difference": 0.06, "mean_absolute_difference_as_percent_of_the_mean_size": 5.9, "mean_absolute_difference_in_changes_between_members_as_percent_of_their_mean_size": 9.4}, "CCSD(T) on a cluster against r²SCAN+rVV10": {"on_each_member's_sign": {"agree": 2, "disagree": 0}, "on_each_pair's_order": {"agree": 1, "disagree": 0}, "mean_difference": 0.165, "mean_absolute_difference_as_percent_of_the_mean_size": 16.2, "mean_absolute_difference_in_changes_between_members_as_percent_of_their_mean_size": 17.2}, "RPBE against r²SCAN+rVV10": {"on_each_member's_sign": {"agree": 2, "disagree": 0}, "on_each_pair's_order": {"agree": 1, "disagree": 0}, "mean_difference": 0.535, "mean_absolute_difference_as_percent_of_the_mean_size": 52.5, "mean_absolute_difference_in_changes_between_members_as_percent_of_their_mean_size": 57.8}, "ωB97M-V on a cluster against r²SCAN+rVV10": {"on_each_member's_sign": {"agree": 2, "disagree": 0}, "on_each_pair's_order": {"agree": 1, "disagree": 0}, "mean_difference": 0.12, "mean_absolute_difference_as_percent_of_the_mean_size": 11.8, "mean_absolute_difference_in_changes_between_members_as_percent_of_their_mean_size": 12.5}}}, {"quantity": "the reaction energy, in eV", "methods_and_checks": ["Plane-wave PAW DFT on slabs in VASP 6.6.1, with no zero-point terms. A learned potential proposed the structures, r²SCAN+rVV10 converged them, and any other method is a single point on those. Where 17 saddles from the same search were set against experiments, mostly for small molecules on silicon and metals, r²SCAN+rVV10's energy from the gas was off by 0.38 eV on average (70% of their mean size), and too low in 16. Against seven measured activation energies of eliminations from silanes, halodisilanes and germanes in the gas, r²SCAN+rVV10 with zero-point terms was off by 0.18 eV on average (8%), and missed our mark on the changes between like reactions (0.28 eV off, or about 100% of their mean size). On those molecules ωB97M-V (7%) and CCSD(T) (5%) met our marks. The highest step of one atom's removal didn't predict the measured activation energies of eight whole etches of Si and SiO₂, and missed our mark. Three of those, all by halogens or their atoms, had a stage for which no path to a stable product was found, and the other five were off by 0.8 eV on average (about 80%). These checks, and any counts of repeated searches, are from calculations in our DFT code, another code. The quickest 26 of 28 steps that were searched afresh in both codes had the same sort of outcome, though in one a search found only a part of the path. Their r²SCAN+rVV10 barriers and other energies differed by a mean 0.018 eV (under 2%), and by at most 0.05 eV but for two reaction energies (0.13 and 0.28 eV), whose searches probably found different products. The other 2 weren't compared. RPBE has no dispersion term, so can put a state that dispersion binds, as it does a large adsorbed molecule, far too high. The methods' agreement is therefore also counted without it. A value “on a cluster” is a hybrid's on the slab, corrected to the named method on a cluster that is cut from it, and so isn't independent of that hybrid's. A relay comes back unchanged, so it can't change this energy. Any differences here only show which forms of the surface and the product each case's search found."], "members": [{"member": "H₂O", "note": "Its own record lists a doubt.", "r²SCAN+rVV10": -0.4, "CCSD(T) on a cluster": -0.38, "HSE06-D3(BJ)": -0.36, "rev-vdW-DF2": -0.38, "RPBE": -0.45, "ωB97M-V on a cluster": -0.39}, {"member": "none", "note": "Its own record lists a doubt.", "r²SCAN+rVV10": -0.4, "CCSD(T) on a cluster": -0.38, "HSE06-D3(BJ)": -0.36, "rev-vdW-DF2": -0.38, "RPBE": -0.45, "ωB97M-V on a cluster": -0.39}], "agreement": {"margin": 0.03, "all methods but CCSD(T) on a cluster and RPBE and ωB97M-V on a cluster": {"on_each_member's_sign": {"agree": 2, "disagree": 0}, "on_each_pair's_order": {"agree": 0, "disagree": 0, "too_close_to_tell": 1}}, "all methods": {"on_each_member's_sign": {"agree": 2, "disagree": 0}, "on_each_pair's_order": {"agree": 0, "disagree": 0, "too_close_to_tell": 1}}, "HSE06-D3(BJ) against r²SCAN+rVV10": {"on_each_member's_sign": {"agree": 2, "disagree": 0}, "on_each_pair's_order": {"agree": 0, "disagree": 0, "too_close_to_tell": 1}, "mean_difference": 0.04, "mean_absolute_difference_as_percent_of_the_mean_size": 10.0, "mean_absolute_difference_in_changes_between_members_as_percent_of_their_mean_size": null}, "rev-vdW-DF2 against r²SCAN+rVV10": {"on_each_member's_sign": {"agree": 2, "disagree": 0}, "on_each_pair's_order": {"agree": 0, "disagree": 0, "too_close_to_tell": 1}, "mean_difference": 0.02, "mean_absolute_difference_as_percent_of_the_mean_size": 5.0, "mean_absolute_difference_in_changes_between_members_as_percent_of_their_mean_size": null}, "CCSD(T) on a cluster against r²SCAN+rVV10": {"on_each_member's_sign": {"agree": 2, "disagree": 0}, "on_each_pair's_order": {"agree": 0, "disagree": 0, "too_close_to_tell": 1}, "mean_difference": 0.02, "mean_absolute_difference_as_percent_of_the_mean_size": 5.0, "mean_absolute_difference_in_changes_between_members_as_percent_of_their_mean_size": null}, "RPBE against r²SCAN+rVV10": {"on_each_member's_sign": {"agree": 2, "disagree": 0}, "on_each_pair's_order": {"agree": 0, "disagree": 0, "too_close_to_tell": 1}, "mean_difference": -0.05, "mean_absolute_difference_as_percent_of_the_mean_size": 12.5, "mean_absolute_difference_in_changes_between_members_as_percent_of_their_mean_size": null}, "ωB97M-V on a cluster against r²SCAN+rVV10": {"on_each_member's_sign": {"agree": 2, "disagree": 0}, "on_each_pair's_order": {"agree": 0, "disagree": 0, "too_close_to_tell": 1}, "mean_difference": 0.01, "mean_absolute_difference_as_percent_of_the_mean_size": 2.5, "mean_absolute_difference_in_changes_between_members_as_percent_of_their_mean_size": null}}}]}